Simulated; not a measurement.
{"formula": "La2Mn2C3", "space_group": "C2/m", "property": "relaxed structure and formation energy", "method": {"name": "r²SCAN", "program": "dft", "known_error": "On magnetic metals in our tests, it missed measured formation enthalpies by 0.08 eV per atom and volumes by 2% on average. Its competing phases and elements may have used any of our builds. Put on one zero, their energies agreed within 0.13 meV per atom in nine of ten, but about one magnetic run in fifty ended in another state."}, "notes": ["A learned potential took the relaxation's first steps, and DFT finished it. No distortion of lower symmetry was looked for, except any that an order of spins or orbitals brings, so the crystal may be unstable against one.", "The hull is built from a list of measured and predicted phases of these elements, in the same method. Most of those were relaxed by a learned potential and then loosely by DFT, which in a few left the potential's cell as it was.", "In our tests the cohesive energies of 22 transition metals missed by 0.4 eV per atom on average, and a compound carries its elements' errors in proportion.", "The states at the Fermi level are averaged over about 0.1 eV.", "A label such as C1 counts that element's sites, in the structure's order.", "Our list of phases has no other structure of this formula, so none was compared.", "r²SCAN can give a metal moments that are too large, or that the real one lacks, and can choose the wrong order."], "structure": {"cell": {"a": 10.443, "b": 3.574, "c": 5.852, "beta": 104.26}, "sites": [["La", "4i", 0.3998, 0, 0.6851], ["Mn", "4i", 0.1599, 0, 0.9067], ["C", "2a", 0, 0, 0], ["C", "4i", 0.3004, 0, 0.2037]], "relaxed_in": "r²SCAN", "before_relaxation": {"source": "a calculated one from the Alexandria database", "space_group": "C2/m", "cell": {"a": 10.187, "b": 3.623, "c": 5.783, "beta": 103.93}, "sites": [["La", "4i", 0.4009, 0, 0.6849], ["Mn", "4i", 0.1614, 0, 0.9082], ["C", "2a", 0, 0, 0], ["C", "4i", 0.3082, 0, 0.1928]]}}, "values": {"formation_energy_eV_per_atom": -0.207, "energy_above_hull_meV_per_atom": 84, "cohesive_energy_eV_per_atom": 5.52, "band_gap_eV": 0.0, "states_at_fermi_level_per_eV_per_atom": 0.46, "unenhanced_sommerfeld_coefficient_mJ_per_K2_per_mol_of_atoms": 1.09, "density_g_per_cm3": 6.65, "volume_Å3_per_atom": 15.12, "magnetic_order": "antiferromagnetic", "kind_of_order_is_decided_in_this_method": true, "net_moment_μB_per_formula_unit": 0.0, "dimensions_of_bonding": 3, "is_polar": false, "nearest_neighbours_Å": {"Mn–C": 1.88, "La–C": 2.59}, "neighbours": {"La": "6 C at 2.59 to 3.04 Å, 5 Mn (1 at 3.09, 2 at 3.17 and 2 at 3.24 Å) and 6 La at 3.36 to 3.79 Å [1 more C at 3.44 Å]", "Mn": "4 C (1 at 1.88 and 3 at 1.98 Å), 2 Mn at 2.63 Å and 5 La (1 at 3.09, 2 at 3.17 and 2 at 3.24 Å)", "C1": "2 Mn at 1.88 Å (180° apart) and 4 La at 2.59 Å", "C2": "3 Mn at 1.98 Å and 4 La (1 at 2.75, 2 at 2.94 and 1 at 3.04 Å)"}, "lowest_mixture_of_other_formulas": [{"formula": "La11Mn3C18", "space_group": "R-3", "share_of_atoms": 0.762, "formation_energy_eV_per_atom": -0.378, "structure_is_from": "the Materials Project"}, {"formula": "LaMn5", "space_group": "Amm2", "share_of_atoms": 0.143, "formation_energy_eV_per_atom": -0.022, "structure_is_by_analogy": true}, {"formula": "Mn", "share_of_atoms": 0.095}], "energy_above_that_mixture_meV_per_atom": 84}, "notes_on_the_results": {"notes": ["Through its 6 C, La shares edges with 6 La and 5 Mn, and corners with 6 La (La–C–La 135 to 180°) and 6 Mn. Through its 4 C, Mn shares edges with 5 La and 2 Mn, and corners with 6 La and 3 Mn (Mn–C–Mn 129 to 180°).", "The formation energy is relative to double hcp La, antiferromagnetic δ-Mn (lower in r²SCAN than its usual form) and graphite.", "The relaxed crystal is itself among the listed phases, one from Alexandria."]}, "run_times": {"relaxation_and_ground_state": ["The learned potential PET-OMat, first guess at the structure, which DFT may not use (7 atoms): 10 s on 4 vCPUs (Intel Xeon).", "r²SCAN single point, 3 runs (7 atoms): from 11 s (100 k-points, spin-polarised) to 14 s (480 k-points, light settings) on 4 vCPUs (AMD EPYC), summing to 37 s.", "r²SCAN single point, 26 runs (spin-polarised): from 9 s (7 atoms, 480 k-points, light settings) to 32 s (14 atoms, 450 k-points) on 16 vCPUs (AMD EPYC), summing to 6.2 min.", "r²SCAN relaxation, 7 runs (spin-polarised): from 17 s to 31 s (both of those: 7 atoms, 392 k-points, 7 steps) on 16 vCPUs (AMD EPYC), summing to 3.0 min.", "r²SCAN single point with band energies (7 atoms, 900 k-points, bands at 551 k-points, spin-polarised): 38 s on 16 vCPUs (AMD EPYC).", "Together these used 2.7 vCPU-hours."]}}